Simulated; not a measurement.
{"formula": "Y6Ag5In", "space_group": "Cmmm", "property": "electric field gradients and quadrupole couplings", "method": {"name": "r²SCAN", "program": "dft", "known_error": "In our tests on 74 crystals, 83 quadrupole couplings of various elements lay typically 10% from the measured ones, and within 25% four times in five, though small ones can be far off."}, "notes": ["The gradients are for atoms at rest. Vzz is the tensor's principal value of largest size. A coupling is the size of eQVzz/h, for the isotope's tabulated quadrupole moment Q (Stone, IAEA, INDC(NDS)-0833, 2021). A site's number counts its element's sites in the structure's order.", "Spin–orbit coupling is left out, which can move the gradients at and beside In. In our tests it moved some heavy elements' by next to nothing, and Bi's in Bi₂Se₃ by over half."], "caution": "Some of these results are doubtful; see the notes after them.", "values": {"sites": {"Y1": {"Vzz_1e21_V_per_m2": null}, "Y2": {"Vzz_1e21_V_per_m2": -1.26, "asymmetry": 0.58}, "Ag1": {"Vzz_1e21_V_per_m2": -2.52, "asymmetry": 0.07}, "Ag2": {"Vzz_1e21_V_per_m2": -0.78, "asymmetry": 0.01}, "Ag3": {"Vzz_1e21_V_per_m2": -1.31, "asymmetry": 0.16}, "In": {"Vzz_1e21_V_per_m2": -2.69, "asymmetry": 0.37, "Vzz_axis": "along c", "isotope": "115In", "quadrupole_coupling_size_MHz": 50.2, "highest_NQR_line_MHz": 8.28}}}, "structure": {"cell": {"a": 5.135, "b": 15.446, "c": 7.37}, "sites": [["Y", "4k", 0, 0, 0.2418], ["Y", "8n", 0, 0.3306, 0.2466], ["Ag", "2b", 0.5, 0, 0], ["Ag", "4i", 0, 0.1666, 0], ["Ag", "4j", 0, 0.1621, 0.5], ["In", "2c", 0.5, 0, 0.5]], "relaxed_in": "r²SCAN", "starting_structure": "a calculated one from the Alexandria database"}, "ground_state": {"method": "r²SCAN", "program": "dft", "energy_above_hull_meV_per_atom": 4, "magnetic_order": "none"}, "notes_on_the_results": {"notes": ["In 10²¹ V/m², Vzz comes out as −0.3 (asymmetry 0.42) at Y1. That isn't given as a value, since it changes much with the k-points.", "At In, a coarser mesh of k-points changes the gradient by 10%.", "By Löwdin's projections, In's p orbital along the axis of Vzz holds 0.98 electrons, and the two across it 0.98 each on average. These counts move charge from anions to cations, so they compare only between sites with like neighbours, and to about 0.03 electron. In our tests an imbalance of under 0.2 electron followed the gradient poorly.", "At Y2, Ag1, Ag2 and Ag3, a coarser mesh of k-points may change the gradient by up to a quarter, or by 0.04 × 10²¹ V/m² where it is small."]}, "run_times": {"this_property": ["r²SCAN single point with electric field gradients, 2 runs (12 atoms): 11 s (320 k-points) and 20 s (648 k-points) on 16 vCPUs (Intel Xeon).", "r²SCAN single point (12 atoms, 320 k-points): 14 s on 16 vCPUs (Intel Xeon).", "Together these used 12 vCPU-minutes."]}}